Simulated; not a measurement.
{"formula": "YCr2Al20", "space_group": "Fd-3m", "property": "relaxed structure and formation energy", "method": {"name": "r²SCAN", "program": "dft", "known_error": "On magnetic metals in our tests, it missed measured formation enthalpies by 0.08 eV per atom and volumes by 2% on average. Its competing phases and elements may have used one too. Put on one zero, their energies agreed within 0.13 meV per atom in nine of ten, but about one magnetic run in fifty ended in another state."}, "notes": ["A learned potential took the relaxation's first steps, and DFT finished it. No distortion of lower symmetry was looked for, except any that an order of spins or orbitals brings, so the crystal may be unstable against one.", "The hull is built from a list of measured and predicted phases of these elements, in the same method. Most of those were relaxed by a learned potential and then loosely by DFT, which in a few left the potential's cell as it was.", "In our tests the cohesive energies of 22 transition metals missed by 0.4 eV per atom on average, and a compound carries its elements' errors in proportion.", "The states at the Fermi level are averaged over about 0.1 eV.", "A label such as Al1 counts that element's sites, in the structure's order.", "Our list of phases has no other structure of this formula, so none was compared.", "r²SCAN puts the magnetic metals Cr, Fe and Co too low in energy beside many of their compounds, so one that has been made can seem unstable, most of all where that element is among its competing phases. In our tests, the formation energies of CoSb, Co₂P, Zr₂Co, HfCo₂, FeGe, FeSi and Cr₃Si lay about 0.1 to 0.2 eV per atom above measured ones, but those of Pt's alloys with Cr or Fe (CrPt₃, FePt, FePt₃ and Fe₃Pt) lay about as far below.", "r²SCAN can give a metal moments that are too large, or that the real one lacks, and can choose the wrong order."], "values": {"formation_energy_eV_per_atom": -0.141, "energy_above_hull_meV_per_atom": 10, "cohesive_energy_eV_per_atom": 3.75, "band_gap_eV": 0.0, "states_at_fermi_level_per_eV_per_atom": 0.42, "unenhanced_sommerfeld_coefficient_mJ_per_K2_per_mol_of_atoms": 1.0, "density_g_per_cm3": 3.29, "volume_Å3_per_atom": 16.06, "magnetic_order": "ferromagnetic", "kind_of_order_is_decided_in_this_method": true, "net_moment_μB_per_formula_unit": 3.19, "dimensions_of_bonding": 3, "is_polar": false, "nearest_neighbours_Å": {"Cr–Al": 2.54, "Al–Al": 2.69, "Y–Al": 3.11}, "neighbours": {"Y": "16 Al (4 at 3.11 and 12 at 3.19 Å)", "Cr": "12 Al (6 at 2.54 and 6 at 2.76 Å) [icosahedron]", "Al1": "12 Al at 3.08 Å and 2 Y at 3.11 Å", "Al2": "2 Cr at 2.54 Å and 10 Al (2 at 2.69, 4 at 2.77 and 4 at 2.81 Å)", "Al3": "10 Al at 2.69 to 3.08 Å, 1 Cr at 2.76 Å and 1 Y at 3.19 Å"}, "lowest_mixture_of_other_formulas": [{"formula": "Al", "share_of_atoms": 0.478}, {"formula": "CrAl3", "space_group": "I4/mmm", "share_of_atoms": 0.348, "formation_energy_eV_per_atom": -0.201, "structure_is_from": "the Materials Project"}, {"formula": "YAl3", "space_group": "P6_3/mmc", "share_of_atoms": 0.174, "formation_energy_eV_per_atom": -0.468, "structure_is_from": "the Materials Project"}], "energy_above_that_mixture_meV_per_atom": 10}, "structure": {"origin_choice": 2, "cell": {"a": 14.351}, "sites": [["Y", "8a", 0.125, 0.125, 0.125], ["Cr", "16d", 0.5, 0.5, 0.5], ["Al", "16c", 0, 0, 0], ["Al", "48f", 0.4885, 0.125, 0.125], ["Al", "96g", 0.0584, 0.0584, 0.3264]], "relaxed_in": "r²SCAN", "before_relaxation": {"source": "a calculated one from the Materials Project", "space_group": "Fd-3m", "origin_choice": 2, "cell": {"a": 14.432}, "sites": [["Y", "8a", 0.125, 0.125, 0.125], ["Cr", "16d", 0.5, 0.5, 0.5], ["Al", "16c", 0, 0, 0], ["Al", "48f", 0.488, 0.125, 0.125], ["Al", "96g", 0.0584, 0.0584, 0.3262]]}}, "notes_on_the_results": {"notes": ["The formation energy is relative to hcp Y (ferromagnetic in r²SCAN, unlike the real metal; the moments lower it by about 40 meV per atom), antiferromagnetic bcc Cr and fcc Al.", "The relaxed crystal is itself among the listed phases, one from the Materials Project, and the Materials Project or the COD lists a sample in its space group."]}, "run_times": {"relaxation_and_ground_state": ["The learned potential PET-OMat, first guess at the structure, which DFT may not use (46 atoms): 12 s on 4 vCPUs (AMD EPYC).", "r²SCAN single point (46 atoms, 16 k-points, spin-polarised): 17 s on 4 vCPUs (AMD EPYC).", "r²SCAN single point, 10 runs: from 7 s (46 atoms, 4×4×4 k-mesh, light settings) to 2.1 min (92 atoms, 64 k-points, spin-polarised) on 16 vCPUs (AMD EPYC), summing to 5.8 min.", "r²SCAN relaxation, 3 runs (spin-polarised, 4 steps): from 20 s (46 atoms, 4×4×4 k-mesh) to 2.1 min (92 atoms, 36 k-points) on 16 vCPUs (AMD EPYC), summing to 3.4 min.", "r²SCAN single point with band energies (46 atoms, 5×5×5 k-mesh, bands at 32 k-points, spin-polarised): 23 s on 16 vCPUs (AMD EPYC).", "Together these used 2.6 vCPU-hours."]}}